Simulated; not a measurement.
{"formula": "BaPt2In2", "space_group": "P4/nmm", "property": "orbital make-up of the electronic states", "method": {"name": "r²SCAN, with Löwdin's projections of the states", "program": "our DFT code", "known_error": "In our tests on 61 crystals, our DFT code and VASP agreed within 0.05 eV on a centre and 1 point on a share nine times in ten, but another choice of orbitals often changes a share by 10 to 60% of itself, and typically moves a centre by 0.1 eV, or by 0.3 for an early metal's d and 0.7 for a metal's p."}, "notes": ["Our DFT code projects the states on free atoms' orbitals, made orthogonal by Löwdin's method, and our own script averages over energy, so counts and shares are approximate.", "A shell's centre is the mean energy of the middle 80% of its filled states, over all its element's atoms, and its marks are the means around their 10% and 90% points. Its count includes its share of the bonds, so a formally empty shell has one too.", "Energies are from the Fermi level, and states are counted down to −12 eV, or −17 for Ba 5p, In 5s and In 5p. A shell may have gaps between its marks, so its centre is a mean and needn't be a level. Weight in a distant band can pull a mark far out, and the centre too.", "Densities of states are of both spins, and are converged to about 5%, except beside narrow peaks and in dips. Those at the Fermi level are averaged over about 0.1 eV, so beside a steep edge they take in its tail.", "The rest of the states lies in shells that aren't named, such as most elements' outer s, or in no orbital, as between the atoms. Most metals' empty p shells aren't projected on, so their neighbours' counts and shares take in part of that weight.", "The empty d shell of Ba is projected on for the shares, and not for the counts.", "The d shell of Ba is wide enough to take in part of the neighbours' states, so its weight at the Fermi level can be too high.", "These states are calculated without spin–orbit coupling, which would split Ba 5p, In 5p and Pt 5d."], "structure": {"origin_choice": 2, "cell": {"a": 4.808, "c": 10.625}, "sites": [["Ba", "2c", 0.25, 0.25, 0.2366], ["Pt", "2a", 0.75, 0.25, 0], ["Pt", "2c", 0.25, 0.25, 0.6262], ["In", "2b", 0.75, 0.25, 0.5], ["In", "2c", 0.25, 0.25, 0.881]], "relaxed_in": "r²SCAN", "starting_structure": "a calculated one from the Alexandria database"}, "values": {"filled_shells": {"Ba 5p": {"electrons_per_atom": 5.9, "centre_eV": -13.54, "lower_mark_eV": -13.7, "upper_mark_eV": -12.9}, "Pt 5d": {"electrons_per_atom": 9.2, "centre_eV": -2.93, "lower_mark_eV": -4.1, "upper_mark_eV": -1.9}, "In 5s": {"electrons_per_atom": 1.3, "centre_eV": -5.64, "lower_mark_eV": -7.7, "upper_mark_eV": -1.2}, "In 5p": {"electrons_per_atom": 2.1, "centre_eV": -3.0, "lower_mark_eV": -7.0, "upper_mark_eV": -0.3}}, "states_at_the_fermi_level_per_eV_per_atom": 0.54, "mean_states_per_eV_per_atom_in_ranges_from_the_fermi_level": {"−1.5 to 0 eV": 0.4, "−0.3 to 0 eV": 0.55, "0 to 0.3 eV": 0.49, "0 to 1.5 eV": 0.49}, "shares_at_the_fermi_level_percent": {"In 5p": 43, "Pt 5d": 21, "Ba 5d": 18, "In 5s": 7, "the rest": 10}, "states_at_the_fermi_level_per_eV_per_atom_of_its_element": {"Ba 5d": 0.49, "Pt 5d": 0.29, "In 5s": 0.096, "In 5p": 0.59}}, "ground_state": {"method": "r²SCAN", "program": "our DFT code", "energy_above_hull_meV_per_atom": 0, "magnetic_order": "none"}, "notes_on_the_results": {"notes": ["Within 1.5 eV of the Fermi level the density of states, per eV and atom and averaged over about 0.1 eV, is highest (0.61) at +0.60 eV. Within 1.5 eV of the Fermi level it is lowest (0.27) at −1.15 eV."]}, "run_times": {"this_property": ["Our DFT code, r²SCAN single point with density of states, 2 runs (10 atoms, 256 k-points, 1,372-point k-mesh for the density of states): 30 to 33 s each on 16 vCPUs (Intel Xeon).", "Of these, the runs added for the analysis of the shells (methods run: r²SCAN) used 8.8 vCPU-minutes.", "Of these, the runs added for the analysis of the Fermi level (methods run: r²SCAN) used 8.0 vCPU-minutes.", "A calculation may also rest on runs that weren't added for it."]}}